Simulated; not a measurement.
{"formula": "Cs3Na2I3Cl2", "space_group": "I4/mmm", "property": "relaxed structure and formation energy", "method": {"name": "r²SCAN+rVV10", "program": "dft"}, "notes": ["A learned potential took the relaxation's first steps, and DFT finished it. No distortion of lower symmetry was looked for, except any that an order of spins or orbitals brings, so the crystal may be unstable against one.", "The values with spin–orbit coupling rest on a further run, with no atom moved. All the others leave it out.", "The hull is built from a list of measured and predicted phases of these elements, in the same method. Most of those were relaxed by a learned potential and then loosely by DFT, which in a few left the potential's cell as it was.", "A label such as Cs1 counts that element's sites, in the structure's order.", "The formation energy is relative to bcc Cs, bcc Na, solid I₂ and Cl₂ molecules.", "Our list of phases has no other structure of this formula, so none was compared.", "The gap of a halide in r²SCAN+rVV10 is typically 25 to 35% too narrow, by our tests.", "With spin–orbit coupling a gap in r²SCAN+rVV10 is usually too narrow, so it needn't be nearer the real one than the gap without."], "structure": {"cell": {"a": 5.348, "c": 29.375}, "sites": [["Cs", "2a", 0, 0, 0], ["Cs", "4e", 0, 0, 0.3614], ["Na", "4e", 0, 0, 0.2284], ["I", "2b", 0, 0, 0.5], ["I", "4e", 0, 0, 0.1259], ["Cl", "4d", 0, 0.5, 0.25]], "relaxed_in": "r²SCAN+rVV10", "before_relaxation": {"source": "a calculated one from the Alexandria database", "space_group": "I4/mmm", "cell": {"a": 5.444, "c": 30.593}, "sites": [["Cs", "2a", 0, 0, 0], ["Cs", "4e", 0, 0, 0.3638], ["Na", "4e", 0, 0, 0.2268], ["I", "2b", 0, 0, 0.5], ["I", "4e", 0, 0, 0.1248], ["Cl", "4d", 0, 0.5, 0.25]]}}, "values": {"formation_energy_eV_per_atom": -1.87, "energy_above_hull_meV_per_atom": 70, "cohesive_energy_eV_per_atom": 3.03, "band_gap_eV": 4.25, "gap_is_direct": true, "least_direct_gap_eV": 4.25, "density_g_per_cm3": 3.54, "volume_Å3_per_atom": 42.02, "magnetic_order": "none", "formation_energy_with_spin_orbit_eV_per_atom": -1.863, "band_gap_with_spin_orbit_eV": 3.94, "least_direct_gap_with_spin_orbit_eV": 3.94, "dimensions_of_bonding": 3, "is_polar": false, "nearest_neighbours_Å": {"Na–Cl": 2.75, "Na–I": 3.01, "Cs–I": 3.7}, "neighbours": {"Cs1": "6 I (2 at 3.70 and 4 at 3.78 Å) [CsI₆ octahedron]", "Cs2": "5 I (4 at 3.80 and 1 at 4.07 Å), 1 Na at 3.91 Å and 4 Cl at 4.23 Å", "Na": "4 Cl at 2.75 Å and 1 I at 3.01 Å [NaCl₄I square pyramid]", "I1": "6 Cs (4 at 3.78 and 2 at 4.07 Å)", "I2": "1 Na at 3.01 Å and 5 Cs (1 at 3.70 and 4 at 3.80 Å)", "Cl": "4 Na at 2.75 Å and 4 Cs at 4.23 Å"}, "shortest_distances_of_other_pairs_Å": {"Na–Na": 3.99}, "lowest_mixture_of_other_formulas": [{"formula": "CsI", "space_group": "Pm-3m", "share_of_atoms": 0.6, "formation_energy_eV_per_atom": -1.802, "structure_is_from": "the Materials Project"}, {"formula": "NaCl", "space_group": "Fm-3m", "share_of_atoms": 0.4, "formation_energy_eV_per_atom": -2.147, "structure_is_from": "the Materials Project"}], "energy_above_that_mixture_meV_per_atom": 70}, "notes_on_the_results": {"notes": ["Through its 1 I and 4 Cl, Na shares edges with 4 Na, and corners with 4 Na (Na–Cl–Na 153°). That count leaves out Cs.", "No moments survive from a start with parallel spins.", "The band gap is direct, at Γ. The valence bands are as high at the zone-boundary point k = (0, 0, 1), to within 0.01 eV. Here k is in the reciprocal axes of the conventional cell."], "on_the_method": {"known_error": "On compounds with a large volume per atom in our tests, it missed measured formation enthalpies by 0.06 eV per atom and volumes by 1.7% on average. Its competing phases and elements may have used any of our builds. Put on one zero, their energies agreed within 0.13 meV per atom in nine of ten, but about one magnetic run in fifty ended in another state."}}, "run_times": {"relaxation_and_ground_state": ["The learned potential PET-MAD, first guess at the structure, which DFT may not use (10 atoms): 16 s on 4 vCPUs (AMD EPYC).", "r²SCAN+rVV10 single point, 2 runs (10 atoms, 25 k-points): 11 s and 17 s (spin-polarised) on 4 vCPUs (Intel Xeon).", "r²SCAN+rVV10 relaxation (10 atoms, 25 k-points, 7 steps): 26 s on 4 vCPUs (Intel Xeon).", "r²SCAN+rVV10 relaxation (10 atoms, 100 k-points, 2 steps): 5 s on 16 vCPUs (Intel Xeon).", "r²SCAN+rVV10 single point with band energies, 2 runs (10 atoms, 25 k-points): 13 s (bands at 6 k-points) and 23 s (bands at 29 k-points) on 4 vCPUs (Intel Xeon).", "r²SCAN+rVV10+SOC single point with band energies, 2 runs (10 atoms, 25 k-points): 6 s (bands at 6 k-points) and 8 s (with a search for the band edges over many further k-points) on 16 vCPUs (Intel Xeon).", "Together these used 12 vCPU-minutes."]}}